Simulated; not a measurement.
{"formula": "K5MnH8", "space_group": "Cmmm", "property": "orbital make-up of the electronic states", "method": {"name": "r²SCAN, with Löwdin's projections of the states", "program": "our DFT code", "known_error": "In our tests on 61 crystals, our DFT code and VASP agreed within 0.05 eV on a centre and 1 point on a share nine times in ten, but another choice of orbitals often changes a share by 10 to 60% of itself, and typically moves a centre by 0.1 eV, or by 0.3 for an early metal's d and 0.7 for a metal's p."}, "notes": ["Our DFT code projects the states on free atoms' orbitals, made orthogonal by Löwdin's method, and our own script averages over energy, so counts and shares are approximate.", "A shell's centre is the mean energy of the middle 80% of its filled states, over all its element's atoms, and its marks are the means around their 10% and 90% points. Its count includes its share of the bonds, so a formally empty shell has one too.", "Energies are from the valence-band top, and states are counted down to −12 eV, or −17 for K 3p. A shell may have gaps between its marks, so its centre is a mean and needn't be a level. Weight in a distant band can pull a mark far out, and the centre too.", "The shares of the highest filled and the lowest empty state are means over any states that are degenerate with them. Those within 0.3 eV can differ, since a flatter band nearby can outweigh that state.", "The rest of the states lies in shells that aren't named, such as most elements' outer s, or in no orbital, as between the atoms. At the lowest empty state it is so large that the named shells are a poor description. Most metals' empty p shells aren't projected on, so their neighbours' counts and shares take in part of that weight.", "The remaining notes are on the crystal's structure and ground state.", "r²SCAN can choose the wrong magnetic order, or give one to a crystal that really has none."], "caution": "The crystal's structure or ground state is in some doubt; see the notes after the results.", "values": {"filled_shells": {"K 3p": {"electrons_per_atom": 6.0, "centre_eV": -15.43, "lower_mark_eV": -15.7, "upper_mark_eV": -15.2}, "Mn 3d": {"electrons_per_atom": 5.7, "centre_eV": -2.5, "lower_mark_eV": -4.2, "upper_mark_eV": -0.1}, "H 1s": {"electrons_per_atom": 1.5, "centre_eV": -3.42, "lower_mark_eV": -5.2, "upper_mark_eV": -2.6}}, "shares_within_0.3_eV_of_the_valence_band_top_percent": {"Mn 3d": 93, "the rest": 6}, "shares_within_0.3_eV_of_the_conduction_band_bottom_percent": {"Mn 3d": 72, "H 1s": 3, "the rest": 25}, "shares_of_the_highest_filled_state_percent": {"Mn 3d": 94, "H 1s": 1, "the rest": 5}, "shares_of_the_lowest_empty_state_percent": {"Mn 3d": 51, "H 1s": 3, "the rest": 45}}, "structure": {"cell": {"a": 7.661, "b": 10.056, "c": 7.449}, "sites": [["K", "2a", 0, 0, 0], ["K", "8m", 0.25, 0.25, 0.2648], ["Mn", "2d", 0, 0, 0.5], ["H", "4i", 0, 0.2635, 0], ["H", "4j", 0, 0.1671, 0.5], ["H", "8o", 0.1523, 0, 0.3387]], "relaxed_in": "r²SCAN", "starting_structure": "a calculated one, made by putting other elements into a structure from the Materials Project or the Crystallography Open Database and relaxing it with the learned potential PET-OMat"}, "ground_state": {"method": "r²SCAN", "program": "our DFT code", "energy_above_hull_meV_per_atom": 57, "magnetic_order": "antiferromagnetic", "kind_of_order_is_decided_in_this_method": false}, "notes_on_the_results": {"notes": ["The highest energy at which K 3p holds most of the states is −15.17 eV, and the next band begins 8.55 eV above that.", "The remaining notes are on the crystal's structure and ground state.", "The magnetic order is undecided, since the lowest states are too close to rank with confidence.", "The gap depends on the order: in r²SCAN and on the same k-points, another state, with a net moment of 2.0 μB per formula unit, has a gap that is 0.20 eV narrower.", "Without a U, the gap in r²SCAN of a compound with moments on an open d shell can be several times too narrow."]}, "run_times": {"this_property": ["Our DFT code, r²SCAN single point with density of states (28 atoms, 5×5×5 k-mesh, 9×9×9 k-mesh for the density of states, spin-polarised): 1.7 min on 16 vCPUs (Intel Xeon)."]}}